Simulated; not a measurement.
{"material": "amorphous Y₀.₈Zr₀.₂O₁.₆ on Si", "family": "amorphous insulators on silicon, germanium and other cubic channels", "design": {"channel": "Si", "host": "Y", "guest": "Zr", "share": 0.2, "nitrogen": 0}, "what": "one periodic stack of amorphous Y₀.₈Zr₀.₂O₁.₆ and Si(001), with two interfaces", "formula": "Y32Zr8O80Si88", "method": "A stack is periodic, with two abrupt interfaces on Si(001), and has no native oxide, interlayer, hydrogen or fixed charge. The insulator has just enough extra anions to take the electrons of the faces' cut bonds. The insulator was melted and quenched between the faces by the learned potential PET-MAD, with every mass set to 25 u, under restraints that keep the channel whole, its back bonds free of anions, the anions apart and the film unpolarised. Then r²SCAN relaxed it for up to about eight steps at one k-point, with the channel's inner planes held, and lined up the two sides by the potentials at their atoms. The insulator's edges are medians over 6 cells of the glass alone, which PET-MAD quenched and r²SCAN relaxed. They are from PBE0 with 1/ε∞ of exact exchange, in one snapshot of PET-MAD's zero-point and 300 K vibrations. The channel's edges are HSE06's at r²SCAN's lattice, with the valence edge raised as spin–orbit coupling raises r²SCAN's. The code is our DFT code, but for the channel's lattice and spin–orbit shift and the glass's ε∞, which are VASP's.", "check_against_measurements": {"summary": "This method failed its check, against internal photoemission from one group on 12 channels and photoemission from seven groups on silicon. Between channels, a change in the insulator's conduction edge over the channel's valence edge was 0.68 eV off (root mean square), where 0.5 was allowed and predicting no change gives 0.70. A change of insulator was 0.69 eV off for electrons, against 0.64, and 0.87 for holes, against 0.92. Without silica, both were about twice as far off as predicting no change. Against internal photoemission, the conduction edges of insulators other than silica lay 0.5 eV too low on silicon, on average, and 0.5 eV too high on germanium. Barriers for holes were 0.7 eV too high on average, and Al₂O₃'s and HfO₂'s on silicon 0.9 to 2.3 eV too high. Nine of the alloy channels weren't compared, SiGe among them. The channel's gap, which the barrier for electrons subtracts, is unchecked, as are the density, the permittivity and the bonds.", "properties": {}}, "caveats": ["The potential feels no long-range field, and it sets where the ions near the interface end up, and so the interface's dipole. Melting eight pairs again in r²SCAN moved their mean barriers by up to 0.7 eV, and the standard errors leave that out.", "A stack has a gap if r²SCAN gives it over 0.3 eV at its one k-point. The others are averaged in, and the mean is unsound if they are the majority.", "By our own rule, a cell is partly crystallised if its cations' strongest Bragg peak is over half a perfect crystal's. Glassy ones have 0.15 to 0.4 of it, and some lie between.", "The hybrid's gaps of these glasses can miss those of real films by about 2 eV either way. Silica's is 9.9 eV against a measured 8.9 (Afanas'ev and Stesmans, 2000)."], "against_photoemission": "This very pair wasn't compared. In the check's Y₂O₃ on Si, the insulator's conduction edge over the channel's valence edge is 0.13 eV below the median of 2 series of measurements (whose values span 0.4 eV), and the barrier for holes is 0.14 eV below the median of 2 series of measurements (whose values span 0.8 eV). This design may miss by another amount.", "this_stack": {"electron_barrier_ev": 1.346, "hole_barrier_ev": 3.143, "r2scan_gap_at_one_k_point_ev": 1.307}, "mean_of_all_stacks": {"electron_barrier_ev": 1.577, "hole_barrier_ev": 2.912, "percent_with_a_gap": 100.0}, "partly_crystallised": false, "strongest_bragg_peak_of_the_cations": 0.495, "mean_atom_of_the_channel_faces": {"bonds_to_insulator_anions": 2.0, "bonds_to_insulator_cations": 0.0, "bonds_along_the_face": 0.0, "share_with_under_four_bonds": 0.0}, "largest_force_left_ev_angstrom": 0.233, "quench_ps": 13.8, "structure_from_learned_potential": {"lattice_angstrom": [[10.88, 0.0, 0.0], [0.0, 10.88, 0.0], [0.0, 0.0, 30.049]], "sites_fractional": [["Si", 0.0251, 0.0115, 0.4502], ["Si", 0.2172, 0.2335, 0.4584], ["Si", 0.0195, 0.5168, 0.4561], ["Si", 0.2416, 0.7133, 0.4535], ["Si", 0.5225, 0.0258, 0.4561], ["Si", 0.7369, 0.2308, 0.4569], ["Si", 0.5287, 0.5089, 0.4493], ["Si", 0.7155, 0.748, 0.4562], ["Si", 0.1186, 0.3733, 0.4087], ["Si", 0.3717, 0.1311, 0.4134], ["Si", 0.1373, 0.8683, 0.4091], ["Si", 0.3792, 0.6141, 0.406], ["Si", 0.6371, 0.3686, 0.407], ["Si", 0.8778, 0.123, 0.4095], ["Si", 0.619, 0.8836, 0.4072], ["Si", 0.8755, 0.6362, 0.4144], ["Si", 0.9966, 0.2496, 0.3625], ["Si", 0.2559, 0.001, 0.3642], ["Si", 0.0006, 0.7518, 0.3643], ["Si", 0.248, 0.4937, 0.3622], ["Si", 0.4984, 0.2499, 0.364], ["Si", 0.7518, 0.001, 0.3626], ["Si", 0.4985, 0.7507, 0.3623], ["Si", 0.7573, 0.5055, 0.3643], ["Si", 0.125, 0.125, 0.3168], ["Si", 0.375, 0.375, 0.3168], ["Si", 0.125, 0.625, 0.3168], ["Si", 0.375, 0.875, 0.3168], ["Si", 0.625, 0.125, 0.3168], ["Si", 0.875, 0.375, 0.3168], ["Si", 0.625, 0.625, 0.3168], ["Si", 0.875, 0.875, 0.3168], ["Si", 0.0, 0.0, 0.2716], ["Si", 0.25, 0.25, 0.2716], ["Si", 0.0, 0.5, 0.2716], ["Si", 0.25, 0.75, 0.2716], ["Si", 0.5, 0.0, 0.2716], ["Si", 0.75, 0.25, 0.2716], ["Si", 0.5, 0.5, 0.2716], ["Si", 0.75, 0.75, 0.2716], ["Si", 0.125, 0.375, 0.2263], ["Si", 0.375, 0.125, 0.2263], ["Si", 0.125, 0.875, 0.2263], ["Si", 0.375, 0.625, 0.2263], ["Si", 0.625, 0.375, 0.2263], ["Si", 0.875, 0.125, 0.2263], ["Si", 0.625, 0.875, 0.2263], ["Si", 0.875, 0.625, 0.2263], ["Si", 0.0, 0.25, 0.181], ["Si", 0.25, 0.0, 0.181], ["Si", 0.0, 0.75, 0.181], ["Si", 0.25, 0.5, 0.181], ["Si", 0.5, 0.25, 0.181], ["Si", 0.75, 0.0, 0.181], ["Si", 0.5, 0.75, 0.181], ["Si", 0.75, 0.5, 0.181], ["Si", 0.125, 0.125, 0.1358], ["Si", 0.375, 0.375, 0.1358], ["Si", 0.125, 0.625, 0.1358], ["Si", 0.375, 0.875, 0.1358], ["Si", 0.625, 0.125, 0.1358], ["Si", 0.875, 0.375, 0.1358], ["Si", 0.625, 0.625, 0.1358], ["Si", 0.875, 0.875, 0.1358], ["Si", 0.0011, 0.9999, 0.0886], ["Si", 0.2493, 0.2508, 0.089], ["Si", 0.9947, 0.5065, 0.0903], ["Si", 0.2501, 0.7485, 0.0891], ["Si", 0.4964, 0.0032, 0.0918], ["Si", 0.7489, 0.2526, 0.0902], ["Si", 0.4995, 0.5004, 0.0869], ["Si", 0.749, 0.7504, 0.0882], ["Si", 0.1259, 0.3871, 0.0468], ["Si", 0.3725, 0.1203, 0.0436], ["Si", 0.1216, 0.8691, 0.0424], ["Si", 0.374, 0.6278, 0.0403], ["Si", 0.623, 0.3683, 0.0412], ["Si", 0.8811, 0.1351, 0.0447], ["Si", 0.6212, 0.8833, 0.0464], ["Si", 0.8737, 0.6272, 0.0399], ["Si", 0.9947, 0.2786, 0.9999], ["Si", 0.2661, 0.9734, 0.9981], ["Si", 0.0175, 0.7333, 0.9912], ["Si", 0.2236, 0.5225, 0.9959], ["Si", 0.5143, 0.2194, 0.9959], ["Si", 0.7343, 0.0282, 0.0033], ["Si", 0.4845, 0.7771, 0.9982], ["Si", 0.7719, 0.4721, 0.9973], ["O", 0.961, 0.9428, 0.4912], ["O", 0.4253, 0.8489, 0.6863], ["O", 0.8085, 0.9497, 0.8685], ["O", 0.651, 0.9638, 0.6557], ["O", 0.8844, 0.3745, 0.9792], ["O", 0.5807, 0.1706, 0.8349], ["Y", 0.1197, 0.9385, 0.656], ["O", 0.7306, 0.0029, 0.7758], ["O", 0.6088, 0.4327, 0.684], ["O", 0.6252, 0.1196, 0.9835], ["Y", 0.2614, 0.4616, 0.8116], ["O", 0.8802, 0.2428, 0.7821], ["Y", 0.6144, 0.901, 0.7275], ["O", 0.258, 0.0848, 0.6482], ["O", 0.2365, 0.3638, 0.6697], ["Y", 0.2775, 0.2843, 0.9138], ["Y", 0.0589, 0.686, 0.8732], ["O", 0.6224, 0.1357, 0.4702], ["Y", 0.4134, 0.079, 0.804], ["Y", 0.5827, 0.5887, 0.7396], ["Y", 0.8326, 0.4361, 0.7891], ["O", 0.1832, 0.9698, 0.5708], ["O", 0.1194, 0.8908, 0.8738], ["O", 0.312, 0.7334, 0.5002], ["O", 0.5575, 0.5413, 0.8512], ["O", 0.9772, 0.458, 0.5024], ["O", 0.6894, 0.478, 0.5789], ["O", 0.2147, 0.76, 0.6396], ["O", 0.237, 0.6349, 0.849], ["Y", 0.98, 0.9757, 0.5596], ["O", 0.4211, 0.6005, 0.6754], ["O", 0.8978, 0.4498, 0.7167], ["O", 0.2508, 0.2914, 0.5074], ["O", 0.325, 0.8903, 0.819], ["O", 0.4207, 0.29, 0.7748], ["O", 0.993, 0.7445, 0.8051], ["Y", 0.6559, 0.8729, 0.9136], ["Y", 0.7919, 0.8161, 0.808], ["Y", 0.7844, 0.4607, 0.6497], ["O", 0.7014, 0.7973, 0.5076], ["O", 0.1256, 0.8435, 0.7221], ["O", 0.4855, 0.0621, 0.7332], ["Y", 0.3125, 0.4851, 0.5367], ["O", 0.206, 0.0146, 0.9502], ["Zr", 0.7177, 0.5513, 0.8854], ["O", 0.3739, 0.8748, 0.979], ["O", 0.4479, 0.8881, 0.5951], ["O", 0.7756, 0.2739, 0.6025], ["Y", 0.928, 0.3425, 0.5574], ["Y", 0.278, 0.7021, 0.7105], ["O", 0.5828, 0.7717, 0.7818], ["Y", 0.5894, 0.2552, 0.7262], ["Zr", 0.7595, 0.1074, 0.6305], ["Y", 0.607, 0.2988, 0.5559], ["O", 0.6435, 0.716, 0.6832], ["O", 0.4952, 0.9655, 0.5046], ["Y", 0.2288, 0.1645, 0.5756], ["Y", 0.9681, 0.9903, 0.9135], ["O", 0.4014, 0.3417, 0.5787], ["O", 0.4548, 0.2343, 0.6735], ["Y", 0.8067, 0.8204, 0.6419], ["Zr", 0.0636, 0.3789, 0.6966], ["O", 0.7166, 0.7281, 0.8699], ["Y", 0.6112, 0.6226, 0.5421], ["Zr", 0.6074, 0.9318, 0.5581], ["Zr", 0.2974, 0.9434, 0.892], ["Zr", 0.065, 0.6295, 0.6258], ["Y", 0.4551, 0.0376, 0.6518], ["O", 0.5809, 0.1106, 0.5879], ["O", 0.8445, 0.854, 0.7173], ["O", 0.9203, 0.0148, 0.6482], ["O", 0.9816, 0.0239, 0.7936], ["O", 0.9087, 0.5383, 0.871], ["O", 0.4975, 0.4644, 0.5011], ["O", 0.3785, 0.3682, 0.8591], ["O", 0.9889, 0.4374, 0.6237], ["O", 0.0605, 0.2403, 0.953], ["O", 0.7694, 0.284, 0.5066], ["Y", 0.8939, 0.0669, 0.7292], ["O", 0.1211, 0.6267, 0.9795], ["O", 0.0367, 0.1793, 0.5677], ["O", 0.4371, 0.6265, 0.5807], ["O", 0.7976, 0.9714, 0.9588], ["O", 0.5706, 0.7383, 0.9575], ["O", 0.4451, 0.2533, 0.951], ["O", 0.7182, 0.516, 0.9497], ["O", 0.7405, 0.3687, 0.8578], ["O", 0.2254, 0.097, 0.7758], ["O", 0.1447, 0.3679, 0.7598], ["O", 0.6259, 0.6218, 0.4633], ["Zr", 0.5438, 0.3519, 0.8312], ["O", 0.6514, 0.7643, 0.593], ["Y", 0.4391, 0.7182, 0.8313], ["Y", 0.1326, 0.9017, 0.7935], ["O", 0.1761, 0.5917, 0.5736], ["O", 0.9466, 0.1645, 0.8736], ["O", 0.1196, 0.3522, 0.858], ["O", 0.885, 0.6413, 0.6561], ["O", 0.7823, 0.979, 0.5759], ["Y", 0.9443, 0.6804, 0.7292], ["Y", 0.7802, 0.1252, 0.8316], ["Y", 0.0724, 0.2053, 0.806], ["O", 0.1224, 0.1181, 0.4692], ["O", 0.996, 0.8028, 0.6046], ["O", 0.9822, 0.7845, 0.9419], ["O", 0.7841, 0.6258, 0.7702], ["O", 0.3043, 0.1081, 0.87], ["O", 0.3803, 0.6038, 0.7697], ["Y", 0.2775, 0.7884, 0.5685], ["O", 0.1396, 0.606, 0.4671], ["O", 0.6394, 0.4073, 0.7741], ["Zr", 0.5032, 0.7356, 0.6397], ["O", 0.1103, 0.5859, 0.6929], ["Y", 0.2783, 0.2061, 0.7167], ["Y", 0.4201, 0.4159, 0.6469], ["Y", 0.9545, 0.3473, 0.8997], ["O", 0.0582, 0.1925, 0.705], ["O", 0.2567, 0.4503, 0.9517], ["O", 0.4718, 0.8795, 0.8847], ["O", 0.7523, 0.1784, 0.6923]]}, "structure_after_r2scan": {"lattice_angstrom": [[10.88, 0.0, 0.0], [0.0, 10.88, 0.0], [0.0, 0.0, 30.049]], "sites_fractional": [["Si", 0.0257, 0.012, 0.4495], ["Si", 0.2149, 0.2352, 0.4564], ["Si", 0.0207, 0.5183, 0.4546], ["Si", 0.2454, 0.711, 0.4528], ["Si", 0.5211, 0.026, 0.4546], ["Si", 0.734, 0.232, 0.4569], ["Si", 0.5282, 0.5124, 0.4494], ["Si", 0.7155, 0.7514, 0.4554], ["Si", 0.1165, 0.3741, 0.4074], ["Si", 0.3709, 0.1328, 0.413], ["Si", 0.1388, 0.8682, 0.4096], ["Si", 0.3802, 0.6145, 0.4049], ["Si", 0.6356, 0.3702, 0.4074], ["Si", 0.8773, 0.1246, 0.4099], ["Si", 0.6184, 0.8843, 0.4063], ["Si", 0.876, 0.6393, 0.4146], ["Si", 0.9958, 0.2489, 0.3619], ["Si", 0.2559, 0.0011, 0.3639], ["Si", 0.0018, 0.7524, 0.3641], ["Si", 0.2477, 0.4938, 0.3615], ["Si", 0.4988, 0.2505, 0.3637], ["Si", 0.7523, 0.0022, 0.3624], ["Si", 0.4995, 0.751, 0.3616], ["Si", 0.7576, 0.5065, 0.3645], ["Si", 0.125, 0.125, 0.3168], ["Si", 0.375, 0.375, 0.3168], ["Si", 0.125, 0.625, 0.3168], ["Si", 0.375, 0.875, 0.3168], ["Si", 0.625, 0.125, 0.3168], ["Si", 0.875, 0.375, 0.3168], ["Si", 0.625, 0.625, 0.3168], ["Si", 0.875, 0.875, 0.3168], ["Si", 0.0, 0.0, 0.2716], ["Si", 0.25, 0.25, 0.2716], ["Si", 0.0, 0.5, 0.2716], ["Si", 0.25, 0.75, 0.2716], ["Si", 0.5, 0.0, 0.2716], ["Si", 0.75, 0.25, 0.2716], ["Si", 0.5, 0.5, 0.2716], ["Si", 0.75, 0.75, 0.2716], ["Si", 0.125, 0.375, 0.2263], ["Si", 0.375, 0.125, 0.2263], ["Si", 0.125, 0.875, 0.2263], ["Si", 0.375, 0.625, 0.2263], ["Si", 0.625, 0.375, 0.2263], ["Si", 0.875, 0.125, 0.2263], ["Si", 0.625, 0.875, 0.2263], ["Si", 0.875, 0.625, 0.2263], ["Si", 0.0, 0.25, 0.181], ["Si", 0.25, 0.0, 0.181], ["Si", 0.0, 0.75, 0.181], ["Si", 0.25, 0.5, 0.181], ["Si", 0.5, 0.25, 0.181], ["Si", 0.75, 0.0, 0.181], ["Si", 0.5, 0.75, 0.181], ["Si", 0.75, 0.5, 0.181], ["Si", 0.125, 0.125, 0.1358], ["Si", 0.375, 0.375, 0.1358], ["Si", 0.125, 0.625, 0.1358], ["Si", 0.375, 0.875, 0.1358], ["Si", 0.625, 0.125, 0.1358], ["Si", 0.875, 0.375, 0.1358], ["Si", 0.625, 0.625, 0.1358], ["Si", 0.875, 0.875, 0.1358], ["Si", 0.003, 0.9968, 0.0896], ["Si", 0.2507, 0.2489, 0.0896], ["Si", 0.9954, 0.5047, 0.0897], ["Si", 0.2522, 0.7439, 0.0875], ["Si", 0.4977, 0.0021, 0.0918], ["Si", 0.7469, 0.2535, 0.0922], ["Si", 0.4986, 0.4996, 0.0869], ["Si", 0.751, 0.7493, 0.0889], ["Si", 0.1182, 0.3723, 0.0467], ["Si", 0.3757, 0.1226, 0.0438], ["Si", 0.1263, 0.872, 0.042], ["Si", 0.3706, 0.6147, 0.0365], ["Si", 0.6284, 0.3722, 0.0426], ["Si", 0.8699, 0.1253, 0.0495], ["Si", 0.6211, 0.8772, 0.0474], ["Si", 0.8756, 0.6305, 0.0394], ["Si", 0.9774, 0.2588, 0.0038], ["Si", 0.2764, 0.9728, 0.9985], ["Si", 0.0208, 0.7392, 0.9917], ["Si", 0.2037, 0.5063, 0.9939], ["Si", 0.5206, 0.2264, 0.9991], ["Si", 0.7288, 0.0246, 0.0047], ["Si", 0.4894, 0.7689, 0.9992], ["Si", 0.7769, 0.4738, 0.9975], ["O", 0.9623, 0.9439, 0.491], ["O", 0.4193, 0.8692, 0.6856], ["O", 0.7994, 0.9775, 0.869], ["O", 0.6438, 0.9808, 0.6538], ["O", 0.8891, 0.3737, 0.9826], ["O", 0.5723, 0.2026, 0.8319], ["Y", 0.1175, 0.9508, 0.6529], ["O", 0.7203, 0.0261, 0.7764], ["O", 0.6006, 0.453, 0.6792], ["O", 0.6231, 0.1198, 0.9847], ["Y", 0.2482, 0.4869, 0.8124], ["O", 0.8651, 0.2574, 0.779], ["Y", 0.6095, 0.9245, 0.7268], ["O", 0.2504, 0.1043, 0.6471], ["O", 0.2373, 0.3937, 0.6804], ["Y", 0.3138, 0.2994, 0.9077], ["Y", 0.0429, 0.7119, 0.8722], ["O", 0.6242, 0.1316, 0.4698], ["Y", 0.4117, 0.105, 0.8017], ["Y", 0.5812, 0.612, 0.738], ["Y", 0.8392, 0.454, 0.7863], ["O", 0.1809, 0.9817, 0.5712], ["O", 0.1152, 0.9181, 0.872], ["O", 0.3161, 0.7234, 0.5007], ["O", 0.5724, 0.5744, 0.8489], ["O", 0.9794, 0.4617, 0.5016], ["O", 0.6851, 0.4946, 0.5756], ["O", 0.2147, 0.7722, 0.6382], ["O", 0.2241, 0.6573, 0.8498], ["Y", 0.9776, 0.9896, 0.5579], ["O", 0.4208, 0.6217, 0.6777], ["O", 0.8814, 0.467, 0.7123], ["O", 0.2483, 0.2966, 0.5051], ["O", 0.326, 0.9118, 0.8177], ["O", 0.413, 0.3125, 0.771], ["O", 0.9884, 0.7695, 0.8029], ["Y", 0.6628, 0.8728, 0.9143], ["Y", 0.7905, 0.8422, 0.8077], ["Y", 0.7792, 0.4804, 0.647], ["O", 0.7024, 0.8037, 0.5066], ["O", 0.1228, 0.8647, 0.7207], ["O", 0.4751, 0.0851, 0.7291], ["Y", 0.2982, 0.4969, 0.5321], ["O", 0.2257, 0.0169, 0.9497], ["Zr", 0.7325, 0.5586, 0.8845], ["O", 0.3813, 0.8696, 0.9832], ["O", 0.4435, 0.904, 0.5937], ["O", 0.7688, 0.2919, 0.6021], ["Y", 0.9219, 0.3551, 0.5569], ["Y", 0.2741, 0.7215, 0.7101], ["O", 0.5811, 0.7929, 0.7814], ["Y", 0.5817, 0.2799, 0.7221], ["Zr", 0.7562, 0.1243, 0.6291], ["Y", 0.5988, 0.3173, 0.5546], ["O", 0.6413, 0.7381, 0.6826], ["O", 0.4899, 0.9664, 0.5033], ["Y", 0.2252, 0.1787, 0.5724], ["Y", 0.9657, 0.0202, 0.9149], ["O", 0.3834, 0.3573, 0.5779], ["O", 0.4495, 0.2544, 0.668], ["Y", 0.8011, 0.8399, 0.6408], ["Zr", 0.0566, 0.4079, 0.7011], ["O", 0.7611, 0.7383, 0.873], ["Y", 0.6002, 0.6386, 0.5413], ["Zr", 0.6044, 0.9462, 0.5568], ["Zr", 0.3004, 0.9553, 0.8892], ["Zr", 0.0595, 0.6452, 0.625], ["Y", 0.4512, 0.0563, 0.649], ["O", 0.5776, 0.1254, 0.5849], ["O", 0.8354, 0.8765, 0.7174], ["O", 0.9182, 0.0373, 0.6489], ["O", 0.9754, 0.0424, 0.7924], ["O", 0.9253, 0.5335, 0.8721], ["O", 0.4925, 0.4715, 0.5016], ["O", 0.3889, 0.4132, 0.8577], ["O", 0.9857, 0.4568, 0.6221], ["O", 0.0205, 0.1946, 0.9571], ["O", 0.7621, 0.289, 0.5067], ["Y", 0.8858, 0.0894, 0.7293], ["O", 0.1159, 0.6243, 0.9804], ["O", 0.0323, 0.1926, 0.5665], ["O", 0.4312, 0.64, 0.5835], ["O", 0.7965, 0.973, 0.9599], ["O", 0.5778, 0.7374, 0.9579], ["O", 0.4582, 0.2801, 0.9551], ["O", 0.7287, 0.5142, 0.9485], ["O", 0.7315, 0.39, 0.8504], ["O", 0.221, 0.1228, 0.777], ["O", 0.0863, 0.4266, 0.7691], ["O", 0.6249, 0.6259, 0.4633], ["Zr", 0.5468, 0.3855, 0.8254], ["O", 0.6465, 0.7803, 0.5921], ["Y", 0.436, 0.7344, 0.8303], ["Y", 0.1301, 0.9251, 0.793], ["O", 0.1702, 0.6057, 0.5726], ["O", 0.9473, 0.1959, 0.8711], ["O", 0.1478, 0.3468, 0.8578], ["O", 0.8793, 0.6612, 0.654], ["O", 0.7809, 0.991, 0.5761], ["Y", 0.9381, 0.7055, 0.7287], ["Y", 0.771, 0.1538, 0.8329], ["Y", 0.0609, 0.2279, 0.8038], ["O", 0.1221, 0.1192, 0.4692], ["O", 0.9948, 0.8231, 0.6053], ["O", 0.9911, 0.7971, 0.9426], ["O", 0.7848, 0.6463, 0.7699], ["O", 0.3281, 0.1226, 0.871], ["O", 0.3738, 0.6233, 0.7702], ["Y", 0.2763, 0.7982, 0.5673], ["O", 0.1453, 0.6016, 0.4671], ["O", 0.6386, 0.4324, 0.768], ["Zr", 0.4991, 0.7548, 0.6394], ["O", 0.102, 0.6083, 0.6923], ["Y", 0.2767, 0.2163, 0.713], ["Y", 0.4094, 0.4405, 0.6452], ["Y", 0.0029, 0.3618, 0.9068], ["O", 0.0595, 0.2244, 0.7126], ["O", 0.197, 0.4253, 0.9478], ["O", 0.4714, 0.8774, 0.8862], ["O", 0.7406, 0.191, 0.6908]]}, "definitions": "The barrier for holes is the channel's valence edge less the insulator's, and that for electrons is the insulator's conduction edge less the channel's. By our own rule, the glass's valence edge passes over one filled level for every 20 anions, which in oxides usually puts it 0.2 to 0.7 eV under the highest, and with nitrogen can put it further. Its conduction edge passes over up to as many empty levels that are spread over fewer than ten atoms.", "run_times": ["r²SCAN and HSE06 on the channel's crystal in our DFT code (8 atoms): 26 s on 16 vCPUs (Intel Xeon).", "melt, quench and vibrations of the glass with PET-MAD, 6 runs (104 atoms): 812 to 2,100 s each on 4 vCPUs (AMD EPYC, Intel Xeon).", "r²SCAN relaxation of the glass in our DFT code, 6 runs (104 atoms): 89 to 534 s each on 16 vCPUs (AMD EPYC).", "levels of the glass in our DFT code, once with HSE06 and twice with dielectric-dependent PBE0, 6 runs (104 atoms): 220 to 393 s each on 16 vCPUs (AMD EPYC).", "melt and quench of the insulator on the channel with PET-MAD, 10 runs (208 atoms): 430 to 1,037 s each on 16 vCPUs (AMD EPYC, Intel Xeon).", "r²SCAN relaxation of the stack in our DFT code, 10 runs (208 atoms): 125 to 345 s each on 16 vCPUs (Intel Xeon)."]}